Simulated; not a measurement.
{"material": "ZnO with Na on 8.33% of the cation sites and B on 8.33% of the cation sites, stress-free", "wanted": "its permittivity, stiffness and piezoelectric constants", "series": ["ZnO with n Na on cation sites and n B on cation sites, in a cell of 48 formula units, stress-free: the number n changes", "ZnO with 4 Na on cation sites and 4 X on cation sites, in a cell of 48 formula units, stress-free: the element X changes"], "method": "Plane-wave PAW DFT in our DFT code, at 0 K, in a neutral periodic cell of 48 formula units, Zn40Na4B4O48, with a smooth cutoff centred at 570 eV (510 in HSE06). Structures were searched with the learned potential PET-MAD, and relaxed on the forces of r²SCAN+rVV10. The cations are in one fixed quasi-random arrangement. The cell's a and c are relaxed, and it keeps its hexagonal shape. Values in r²SCAN, PBEsol, LDA and HSE06 are each relaxed again in that functional, on its own lattice. Gaps are between the last filled and the first empty level on four k-points that include Γ, after a search for lower electronic states. Optical permittivities and Born charges are by perturbation theory, on k-points that our DFT code refines. The ions' harmonic response, the stiffness and the Berry phases are by finite differences on a shifted 2×2×2 k-mesh, and in HSE06 on those four points.", "definitions": "Permittivities are relative and at fixed strain, stiffnesses are at fixed field, and piezoelectric constants are the proper ones. All are those of one domain, with no part from moving walls, hopping defects or a change of phase. Axis 3 is c, from a cation to the anion that it bonds along c, and the tensors are averaged about it. d33f = e33/C33 and e31f = e31 − e33·C13/C33 are a clamped film's, kt² = e33²/(e33² + ε₀·ε33·C33), and the sound speed is the longitudinal one at open circuit. The effective polar frequency is that at which one vibration with all the Born charges' strength would give the ions' part of the permittivity. The shifts are means along axis 3, for a field or a strain along it, and linearity is tested only there. Coordinations are Hoppe's effective ones.", "known_errors": ["Mean errors of r²SCAN+rVV10 against measurements at room temperature, with marks that were set beforehand: undoped wurtzites' stiffness, 5% on 15 values (mark 10%); undoped wurtzites' piezoelectric constants, 17% on 6 values (mark 20%); undoped wurtzites' static permittivity, 8% on 5 values (mark 15%); d33 in wurtzite alloys other than AlScN, 57% on 4 values (mark 30%), which misses; their gain in d33, 37% on 6 changes with doping (mark 50%); wurtzites' optical permittivity, 12% on 11 values (mark 10%) and 37% on 5 changes with doping (mark 50%), which misses.", "For ZnO and its alloys alone, the sizes were off by these amounts: static permittivity +12 to +18% (2 values); constants e +9 to +43% (3 values); constants d +71 to +122% (2 values); stiffness −19 to +14% (5 values); optical permittivity +13 to +20% (7 values).", "Most alloys' measured values are films' or resonators', and laboratories differ by up to about half, so that error may not all be the method's. Strained films, GaN's piezoelectric constants and hosts other than AlN, GaN and ZnO weren't checked against measurements.", "Against denser k-meshes, in three alloys, the semilocal permittivities, stiffnesses and e33 moved by 0.2% at most, and the shears' e by under 2%.", "In 8 polar cells VASP, along our DFT code's patterns of shifts, differed on average by 12.6% in the ions' part of ε33, 1.2% in e33 and 0.3% in C33.", "In 12 nitride alloys, the standard deviation between two or three quasi-random arrangements was 0 to 8% in e33, 1 to 12% in d33f and 0 to 5% in ε33."], "phases": {"wurtzite": {"static_permittivity_33": {"r²SCAN+rVV10": 10.21, "r²SCAN": 10.6, "PBEsol": 11.42, "LDA": 10.72, "HSE06": 11.1}, "static_permittivity_11": {"r²SCAN+rVV10": 9.02, "r²SCAN": 9.07, "PBEsol": 9.96, "LDA": 9.39, "HSE06": 8.64}, "optical_permittivity_33": {"r²SCAN+rVV10": 4.07, "r²SCAN": 4.03, "PBEsol": 4.68, "LDA": 4.56, "HSE06": 3.55}, "optical_permittivity_11": {"r²SCAN+rVV10": 4.0, "r²SCAN": 3.96, "PBEsol": 4.61, "LDA": 4.49, "HSE06": 3.48}, "e33_C_per_m2": {"r²SCAN+rVV10": 1.49, "r²SCAN": 1.4, "PBEsol": 1.34, "LDA": 1.52, "HSE06": 1.35}, "e31_C_per_m2": {"r²SCAN+rVV10": -0.44, "r²SCAN": -0.46, "PBEsol": -0.45, "LDA": -0.46, "HSE06": -0.44}, "e15_C_per_m2": {"r²SCAN+rVV10": -0.47, "r²SCAN": -0.44, "PBEsol": -0.44, "LDA": -0.47, "HSE06": -0.38}, "d33_pm_per_V": {"r²SCAN+rVV10": 16.1, "r²SCAN": 15.0, "PBEsol": 14.4, "LDA": 15.2, "HSE06": 13.8}, "d31_pm_per_V": {"r²SCAN+rVV10": -7.2, "r²SCAN": -6.8, "PBEsol": -6.7, "LDA": -6.9, "HSE06": -6.2}, "d15_pm_per_V": {"r²SCAN+rVV10": -13.3, "r²SCAN": -12.1, "PBEsol": -12.7, "LDA": -13.0, "HSE06": -9.6}, "d33f_pm_per_V": {"r²SCAN+rVV10": 8.49, "r²SCAN": 7.93, "PBEsol": 7.65, "LDA": 7.99, "HSE06": 7.72}, "e31f_C_per_m2": {"r²SCAN+rVV10": -1.23, "r²SCAN": -1.18, "PBEsol": -1.12, "LDA": -1.24, "HSE06": -1.1}, "thickness_coupling_kt2_percent": {"r²SCAN+rVV10": 12.3, "r²SCAN": 10.6, "PBEsol": 9.2, "LDA": 11.3, "HSE06": 9.6}, "C33_GPa": {"r²SCAN+rVV10": 175, "r²SCAN": 177, "PBEsol": 175, "LDA": 190, "HSE06": 175}, "C11_GPa": {"r²SCAN+rVV10": 167, "r²SCAN": 169, "PBEsol": 162, "LDA": 175, "HSE06": 170}, "C12_GPa": {"r²SCAN+rVV10": 101, "r²SCAN": 99, "PBEsol": 95, "LDA": 105, "HSE06": 93}, "C13_GPa": {"r²SCAN+rVV10": 93, "r²SCAN": 91, "PBEsol": 88, "LDA": 98, "HSE06": 86}, "C44_GPa": {"r²SCAN+rVV10": 35, "r²SCAN": 36, "PBEsol": 34, "LDA": 36, "HSE06": 40}, "sound_speed_along_c_km_per_s": {"r²SCAN+rVV10": 6.16, "r²SCAN": 6.16, "PBEsol": 6.07, "LDA": 6.28, "HSE06": 6.14}, "gap_eV": {"r²SCAN+rVV10": 1.27, "r²SCAN": 1.31, "PBEsol": 0.82, "LDA": 0.88, "HSE06": 2.56}, "lattice_constants_A": {"r²SCAN+rVV10": [3.231, 5.114], "r²SCAN": [3.244, 5.132], "PBEsol": [3.238, 5.136], "LDA": [3.193, 5.077], "HSE06": [3.259, 5.146]}, "what_explains_them_in_r²SCAN+rVV10": {"c_over_a": 1.583, "mean_u": 0.3791, "least_and_most_buckling_of_a_column_A": [0.32, 0.89], "volume_per_cation_site_A3": 23.12, "density_g_per_cm3": 5.265, "by_element": {"Zn": {"coordination": 3.8, "bond_A": 1.961, "bader_charge_e": 1.29, "born_charge_11_33_e": [2.05, 2.11], "shift_against_O_pm_per_MV_per_cm": 0.43, "shift_against_O_pm_per_percent_of_strain": 1.54}, "Na": {"coordination": 4.0, "bond_A": 2.189, "bader_charge_e": 0.86, "born_charge_11_33_e": [1.01, 1.05], "shift_against_O_pm_per_MV_per_cm": 0.13, "shift_against_O_pm_per_percent_of_strain": 2.03}, "B": {"coordination": 3.2, "bond_A": 1.421, "bader_charge_e": 2.41, "born_charge_11_33_e": [2.17, 2.6], "shift_against_O_pm_per_MV_per_cm": 0.08, "shift_against_O_pm_per_percent_of_strain": 0.19}, "O": {"coordination": 3.1, "bond_A": 1.816, "bader_charge_e": -1.35, "born_charge_11_33_e": [-1.98, -2.07]}}, "largest_shear_stress_that_the_held_shape_leaves_GPa": 0.7, "effective_polar_frequency_11_33_per_cm": [388, 368], "ions'_part_of_the_permittivity_33": {"linear": 6.14, "between fields of ±1 MV/cm": 6.13}, "with_the_ions_clamped": {"e33_C_per_m2": -0.56, "C33_GPa": 314}, "ions'_part_of_e33_C_per_m2": {"linear": 2.05, "between strains of ±0.5%": 2.05}}}}, "changes": {"from": "ZnO, stress-free", "the wurtzite phase's static permittivity along c": {"r²SCAN+rVV10": 0.69, "r²SCAN": 0.95, "PBEsol": 0.56, "LDA": 0.61, "HSE06": 2.06, "methods_agree_on_the_sign": "yes"}, "the wurtzite phase's e33, in C/m²": {"r²SCAN+rVV10": 0.16, "r²SCAN": 0.14, "PBEsol": 0.09, "LDA": 0.2, "HSE06": 0.19, "methods_agree_on_the_sign": "yes"}, "the wurtzite phase's d33 with its plane clamped, in pm/V": {"r²SCAN+rVV10": 2.54, "r²SCAN": 2.22, "PBEsol": 1.9, "LDA": 2.48, "HSE06": 2.42, "methods_agree_on_the_sign": "yes"}, "the wurtzite phase's thickness coupling kt², in %": {"r²SCAN+rVV10": 3.7, "r²SCAN": 2.8, "PBEsol": 2.3, "LDA": 3.8, "HSE06": 2.5, "methods_agree_on_the_sign": "yes"}, "the wurtzite phase's C33, in GPa": {"r²SCAN+rVV10": -48, "r²SCAN": -44, "PBEsol": -42, "LDA": -49, "HSE06": -44, "methods_agree_on_the_sign": "yes"}}, "r²SCAN+rVV10_structure_of_the_wurtzite_phase": {"cell_A": [[9.693, 0.0, 0.0], [0.0, 11.193, 0.0], [0.0, 0.0, 10.228]], "fractional_positions": {"Zn": "0.9983 0.9992 0.9977; 0.1719 0.2486 0.9979; 0.0131 0.1573 0.2497; 0.1815 0.4084 0.2614; 0.9986 0.9971 0.5011; 0.1696 0.2379 0.5106; 0.9977 0.1674 0.7566; 0.1703 0.4165 0.7476; 0.9996 0.4945 0.9991; 0.1703 0.7491 0.9968; 0.9765 0.6520 0.2483; 0.1763 0.9132 0.2464; 0.0081 0.5019 0.5069; 0.1557 0.7522 0.4987; 0.9966 0.6698 0.7571; 0.1655 0.9149 0.7524; 0.3414 0.9956 0.9872; 0.5016 0.2575 0.0110; 0.3452 0.1617 0.2475; 0.4956 0.4439 0.2335; 0.4982 0.2506 0.5031; 0.3421 0.1639 0.7537; 0.3229 0.5137 0.0082; 0.5054 0.7454 0.0078; 0.5204 0.9211 0.2360; 0.4919 0.7591 0.4644; 0.5014 0.9078 0.7426; 0.8352 0.2622 0.0032; 0.6705 0.1795 0.2540; 0.6655 0.0047 0.5014; 0.8389 0.2512 0.5024; 0.6664 0.1728 0.7507; 0.8280 0.4234 0.7471; 0.6715 0.5117 0.0171; 0.8243 0.7476 0.9999; 0.8280 0.9157 0.2486; 0.6241 0.5262 0.4894; 0.8274 0.7504 0.4922; 0.6653 0.6713 0.7365; 0.8344 0.9150 0.7466", "Na": "0.3314 0.0002 0.5004; 0.5055 0.4265 0.7721; 0.3392 0.6637 0.7347; 0.6706 0.0080 0.9814", "B": "0.2714 0.6512 0.2699; 0.3264 0.4548 0.5129; 0.8959 0.3897 0.2694; 0.6647 0.6736 0.2466", "O": "0.0019 0.9941 0.1909; 0.1732 0.2518 0.1921; 0.0036 0.1676 0.4396; 0.1982 0.4255 0.4523; 0.0002 0.0050 0.6924; 0.1676 0.2486 0.6994; 0.9981 0.1715 0.9514; 0.1697 0.4185 0.9421; 0.9851 0.4712 0.2048; 0.1712 0.7210 0.2042; 0.9933 0.6592 0.4354; 0.1491 0.9096 0.4293; 0.0033 0.5003 0.6942; 0.1504 0.7541 0.6850; 0.9997 0.6621 0.9559; 0.1659 0.9148 0.9497; 0.3411 0.9958 0.1850; 0.5046 0.2697 0.2079; 0.3337 0.1851 0.4328; 0.4514 0.4389 0.4428; 0.3326 0.9980 0.7131; 0.5001 0.2481 0.6890; 0.3404 0.1697 0.9498; 0.4941 0.4312 0.0001; 0.3069 0.5400 0.2114; 0.5540 0.7471 0.1964; 0.3166 0.6814 0.3915; 0.5150 0.9224 0.4234; 0.3251 0.4830 0.6414; 0.5163 0.7535 0.6517; 0.3360 0.6707 0.9493; 0.4942 0.9012 0.9335; 0.6817 0.0196 0.1939; 0.8514 0.2864 0.2056; 0.6702 0.1787 0.4447; 0.8735 0.4049 0.4013; 0.6698 0.0048 0.6945; 0.8383 0.2570 0.6908; 0.6689 0.1977 0.9396; 0.8284 0.4275 0.9408; 0.6579 0.5473 0.2071; 0.8057 0.7319 0.2001; 0.6659 0.6729 0.3966; 0.8312 0.9172 0.4399; 0.6812 0.5084 0.6618; 0.8361 0.7495 0.6819; 0.6666 0.6638 0.9265; 0.8511 0.9034 0.9349"}}, "run_times": ["one phase's search with PET-MAD, and its r²SCAN+rVV10 relaxations in our DFT code, 2 runs (96 atoms): 135 to 187 s each on 8 vCPUs (Intel Xeon).", "r²SCAN+rVV10 relaxations and responses to fields and strains, for 1 phase, in our DFT code (96 atoms): 3,255 s on 16 vCPUs (AMD EPYC).", "the phases relaxed again in r²SCAN, in our DFT code, with steps from PET-MAD (96 atoms): 68 s on 8 vCPUs (AMD EPYC).", "r²SCAN relaxations and responses to fields and strains, for 1 phase, in our DFT code (96 atoms): 3,571 s on 16 vCPUs (AMD EPYC).", "the phases relaxed again in PBEsol, in our DFT code, with steps from PET-MAD (96 atoms): 39 s on 8 vCPUs (AMD EPYC).", "PBEsol relaxations and responses to fields and strains, for 1 phase, in our DFT code (96 atoms): 5,465 s on 16 vCPUs (Intel Xeon).", "the phases relaxed again in LDA, in our DFT code, with steps from PET-MAD (96 atoms): 93 s on 8 vCPUs (AMD EPYC).", "LDA relaxations and responses to fields and strains, for 1 phase, in our DFT code (96 atoms): 8,233 s on 16 vCPUs (Intel Xeon).", "HSE06 relaxations and responses to fields and strains, for 1 phase, in our DFT code (96 atoms): 252 s on one H100."]}